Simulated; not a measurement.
{"formula": "Li4TiSnO6", "space_group": "C2", "property": "spin–orbit splittings at the band edges", "method": {"name": "r²SCAN with spin–orbit coupling", "program": "dft", "known_error": "In our tests on 11 semiconductors with no atom heavier than tellurium, r²SCAN's split-off energies were typically 5% under the measured ones (in Carrier and Wei, arXiv:cond-mat/0403409), while its gaps are usually too narrow, and its spin splittings have had only one test against measurement (Sakano et al., arXiv:1205.3005)."}, "notes": ["The bands, and so the gap, were made self-consistent with spin–orbit coupling, with no atom moved.", "Coordinates of k are in the reciprocal axes of the conventional cell.", "The remaining notes are on the crystal's structure and ground state.", "In a wide-gap oxide of Ti, V, Nb, Ta, Mo or W, the gap in r²SCAN is typically 0 to 15% below the measured edge of absorption, by our tests."], "values": {"r²SCAN_gap_without_the_coupling_eV": 3.72, "r²SCAN_gap_with_the_coupling_eV": 3.71, "valence_top_at": "near k = (0, 0.83, 0)", "conduction_bottom_at": "zone-boundary point k = (0, 0, 0.5)", "valence_spin_splitting_meV": 4, "valence_spin_splitting_coefficient_α_eV_Å": "under 0.05", "conduction_spin_splitting_meV": 0, "conduction_spin_splitting_coefficient_α_eV_Å": "under 0.05"}, "structure": {"cell": {"a": 5.188, "b": 8.97, "c": 5.151, "beta": 109.72}, "sites": [["Li", "2a", 0, 0, 0], ["Li", "2a", 0, 0.3155, 0], ["Li", "2a", 0, 0.6757, 0], ["Li", "2b", 0, 0.1617, 0.5], ["Ti", "2b", 0, 0.8303, 0.5], ["Sn", "2b", 0, 0.495, 0.5], ["O", "4c", 0.2232, 0.6666, 0.7356], ["O", "4c", 0.2373, 0.8345, 0.2703], ["O", "4c", 0.2441, 0.9802, 0.7309]], "relaxed_in": "r²SCAN", "starting_structure": "a calculated one from the Open Quantum Materials Database"}, "ground_state": {"method": "r²SCAN", "program": "dft", "energy_above_hull_meV_per_atom": 31, "magnetic_order": "none"}, "notes_on_the_results": {"notes": ["Without the coupling, neither edge is a threefold level that lies clear of the other bands, so no split-off energy is given.", "Spins at the valence edge: the band's two branches lie 3.7 meV apart. The edge lies 0.117 Å⁻¹ from the zone-boundary point k = (0, 1, 0), where time reversal makes them meet, and 2.4 meV higher than the band there. Near that point they have no splitting that is linear in k, or one with a coefficient under 0.05 eV Å. The fit gives about 0.025, which is too small to be resolved here.", "Spins at the conduction edge: the band's two branches lie within 1 meV of each other. Near the zone-boundary point k = (0, 0, 0.5) they have no splitting that is linear in k, or one with a coefficient under 0.05 eV Å. The fit gives about 0.017, which is too small to be resolved here."]}, "run_times": {"this_property": ["r²SCAN+SOC single point with band energies (12 atoms, 100 k-points, with a search for the band edges over many further k-points): 22 s on 16 vCPUs (Intel Xeon)."]}}